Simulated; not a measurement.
{"formula": "Ba3In(BO3)3", "space_group": "R-3", "property": "vacancy", "of": {"defect": "In vacancy", "site": ["In", "3b", 0, 0, 0.5], "charge": 0}, "method": {"name": "r²SCAN supercell, relaxed in a fixed cell", "program": "dft", "known_error": "In 25 pure metals the vacancy's energy was 0.3 eV from the measured one on average and up to 1.1 eV off, and five vacancies other than O's in compounds with a gap were 0.2 to 1.1 eV too low; no alloy or metallic compound was checked, and of magnetic compounds only two oxides, whose O vacancies were 0.3 and 0.9 eV too high."}, "notes": ["It is in a supercell of 128 atoms that repeats every 12.8 Å.", "In the compound the chemical potential of In is at most its element's, and wherever it is lower, the vacancy costs less by as much.", "Only the neutral defect was calculated, though in a crystal with a gap a charged one may cost less.", "An element's sites are numbered in the order in which the structure lists them.", "The remaining notes are on the crystal's structure and ground state.", "The gap in r²SCAN is typically 20 to 30% too narrow, by our tests."], "caution": "Some of these results are doubtful; see the notes after them.", "values": {"formation_energy_with_its_atom_put_in_its_element_eV": 8.34, "the_same_with_no_atom_moved_eV": 9.46, "element_as": "tetragonal In (space group I4/mmm)", "change_of_net_moment_muB": 3.0}, "structure": {"cell": {"a": 12.781, "c": 9.401}, "sites": [["Ba", "18f", 0.0388, 0.4701, 0.3055], ["In", "3a", 0, 0, 0], ["In", "3b", 0, 0, 0.5], ["B", "18f", 0.0553, 0.1864, 0.235], ["O", "18f", 0.0114, 0.2579, 0.1866], ["O", "18f", 0.032, 0.8834, 0.1451], ["O", "18f", 0.0496, 0.1621, 0.3799]], "relaxed_in": "r²SCAN", "starting_structure": "a calculated one from the Materials Project"}, "ground_state": {"method": "r²SCAN", "program": "dft", "energy_above_hull_meV_per_atom": 0, "magnetic_order": "none"}, "notes_on_the_results": {"notes": ["Of the sites that DFT relaxed, the cheapest is In2.", "Relaxing moves the nearest atoms: 6 O by 0.27 Å outwards.", "The crystal's gap in r²SCAN is 4.36 eV, and the vacancy leaves 3.0 empty states about 0.2 eV above the valence band. Its filled levels lie up to about 0.2 eV above the valence band.", "Many real oxides, nitrides and halides trap a hole on one or two anions beside a cation's vacancy, and a functional without exact exchange tends to spread it. So such a vacancy's empty levels may lie much deeper in the gap, and nothing here shows that it is a shallow acceptor.", "A learned potential (PET-OMat) gave DFT its first guesses, and found no other low minimum by pushing the atoms around this vacancy. Six further starting structures for DFT had a new bond between two of the vacancy's anions, or one anion moved into the empty site. Those gave no clearly lower form. Also relaxed: In2 from a starting structure with bonded anions, 0.22 eV higher (its largest move is O's 0.94 Å and its shortest new contact is O–O at 1.48 Å); In2 from a starting structure with an anion in the empty site, 0.53 eV higher (its largest move is O's 2.33 Å, its shortest new contact is O–O at 1.38 Å and its highest filled level lies about 0.3 eV above the valence band); In1 from a starting structure with bonded anions, 0.66 eV higher (its largest move is O's 1.66 Å, its shortest new contact is O–O at 1.33 Å and its highest filled level lies about 0.3 eV above the valence band); In1 from its first guess, 0.97 eV higher; In1 from a starting structure with bonded anions, 1.16 eV higher."]}, "run_times": {"this_property": ["The learned potential PET-OMat, relaxations of a supercell with a vacancy (127 atoms, 2 defect positions): 1.9 min on 16 vCPUs (Intel Xeon).", "r²SCAN relaxation in a fixed cell, 19 runs (4 k-points): from 23 s (127 atoms, 5 steps) to 2.7 min (127 atoms, spin-polarised, 9 steps) on 16 vCPUs (AMD EPYC), summing to 27 min.", "r²SCAN single point, 30 runs: from 8 s (32 atoms, 4×4×4 k-mesh) to 1.9 min (127 atoms, 4 k-points, spin-polarised) on 16 vCPUs (AMD EPYC), summing to 29 min.", "r²SCAN single point (32 atoms, 16 k-points): 13 s on 4 vCPUs (AMD EPYC).", "Together these used 15 vCPU-hours.", "Its runs, timed or not, include those on the perfect crystal, but not any shared ones behind its element's energy."]}}